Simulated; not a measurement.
{"material": "amorphous C₉₅Si₅ at 3.284 g/cm³", "nominal_atomic_percent": {"C": 95.0, "Si": 5.0}, "how_its_cells_were_made": "Learned potentials (NEPs) cooled 6 melts of about 100 atoms (starting temperature 5400 to 6400 K) at 54 to 750 K/ps, at the stated density. Of several coolings of each, the amorphous one of lowest energy was annealed by the learned potential PET-MAD. The amorphous ones were 5 from NEP89. VASP, in r²SCAN+rVV10 without spin, then relaxed each glass's atoms at 0 K. Springs hindered gas molecules from forming while it was hot. The density is an input. So fast a quench leaves far more dangling bonds than a real film has, and the composition may really crystallise or unmix.", "remarks": ["Some of these results are doubtful; see the notes after them."], "cell": "Number 1 of 5. One cell's values scatter about the glass's.", "atoms_in_the_cell": {"C": 95, "Si": 5}, "structure": {"method": "A learned potential's quench, last relaxed in r²SCAN+rVV10 by our DFT code.", "cubic_cell_side_angstrom": 8.653, "positions_angstrom": {"C": [[8.63, 5.72, 7.74], [2.84, 1.3, 1.52], [1.57, 3.78, 7.83], [1.7, 7.43, 4.96], [0.06, 0.44, 4.4], [3.48, 1.31, 5.48], [4.74, 6.79, 0.84], [3.5, 1.33, 3.05], [4.76, 1.96, 8.48], [4.7, 4.31, 5.82], [0.32, 3.05, 8.02], [4.22, 5.95, 2.27], [0.24, 0.79, 0.61], [6.72, 3.21, 4.5], [6.85, 7.61, 8.03], [4.04, 8.57, 5.69], [4.41, 4.45, 2.07], [0.67, 1.53, 7.99], [1.58, 5.32, 7.68], [7.27, 1.09, 0.82], [2.52, 3.18, 7.02], [5.62, 6.96, 4.35], [3.9, 3.8, 3.45], [8.52, 1.07, 6.85], [6.9, 6.77, 3.3], [5.83, 0.71, 4.65], [6.36, 5.33, 3.2], [2.79, 7.82, 2.39], [4.83, 8.26, 4.41], [0.34, 3.3, 1.95], [5.09, 0.53, 8.24], [0.05, 7.35, 1.7], [4.84, 8.42, 6.96], [6.05, 4.55, 1.92], [2.78, 6.34, 2.56], [6.09, 6.42, 5.81], [0.55, 2.05, 2.74], [1.38, 8.36, 2.61], [7.95, 4.91, 6.68], [3.77, 6.01, 8.49], [6.53, 0.31, 2.06], [5.93, 2.99, 8.18], [2.02, 1.0, 7.42], [4.46, 8.31, 0.74], [3.81, 2.29, 0.74], [3.01, 8.45, 1.03], [2.28, 6.19, 0.16], [6.13, 7.67, 6.65], [1.42, 7.85, 6.28], [2.71, 1.84, 6.64], [6.09, 2.51, 3.2], [1.84, 5.71, 1.5], [5.62, 4.57, 8.13], [3.5, 4.17, 6.82], [0.3, 5.87, 1.67], [8.1, 5.08, 0.49], [4.1, 8.58, 3.08], [4.83, 1.94, 4.99], [6.59, 2.66, 6.88], [6.67, 1.14, 3.36], [0.09, 8.25, 6.57], [8.26, 3.49, 0.64], [7.97, 8.27, 5.31], [6.7, 0.17, 5.8], [5.02, 5.82, 3.66], [3.72, 3.76, 0.92], [6.28, 6.76, 0.65], [2.46, 1.3, 4.21], [7.12, 7.5, 1.99], [2.0, 7.7, 0.08], [6.41, 3.17, 1.97], [2.65, 5.4, 6.51], [6.55, 5.27, 0.6], [1.21, 1.04, 1.83], [3.81, 6.28, 6.98], [6.62, 0.46, 8.26], [7.05, 1.18, 6.94], [5.08, 0.07, 1.97], [2.32, 8.18, 7.36], [1.44, 0.02, 4.1], [8.02, 3.49, 6.85], [6.94, 2.65, 0.75], [1.55, 2.52, 3.97], [7.16, 4.58, 4.24], [0.47, 7.94, 0.37], [8.13, 1.3, 3.54], [7.36, 5.52, 5.51], [4.53, 2.43, 3.57], [5.19, 5.5, 6.57], [4.21, 4.86, 4.46], [4.13, 4.56, 8.37], [3.62, 7.71, 6.8], [8.32, 7.32, 7.82], [2.32, 3.73, 3.48], [5.68, 3.05, 5.64]], "Si": [[0.19, 4.76, 3.19], [8.44, 6.67, 4.51], [2.46, 5.71, 4.49], [2.03, 3.93, 1.63], [8.6, 2.43, 5.27]]}}, "density": {"method": "It's an input.", "g_per_cm3": 3.28}, "pressure": {"method": "The static pressure at that density, in r²SCAN+rVV10 by our DFT code.", "known_error": "It was within 1.5 GPa of VASP's in 19 films. It depends on the quench, and isn't a prediction of a deposited film's stress.", "gpa": 3.8}, "thermal_conductivity": {"method": "Calculated by the harmonic theory of Allen and Feldman, in r²SCAN+rVV10 without spin, by our plane-wave PAW DFT code. That relaxed the cell's atoms again at its volume, to 0.003 eV/Å, and found its force constants by perturbation theory, at 500 eV and the k-point (¼, ¼, ¼). They were interpolated to 4×4×4 wavevectors. The long-ranged forces of the Born charges are left out in this cell, where the filled and empty levels at that k-point, which may be a defect's, lie within 0.5 eV, and the levels there are smeared by 0.05 eV. A mode's diffusivity sums its couplings to the others by the heat flux, and we gave that sum's delta function a Gaussian's standard deviation of 3 meV, which is four spacings of the lower half of the modes. The modes have Bose–Einstein statistics, and the structure is frozen at every temperature. Anharmonicity, the long free paths of sound waves, any electrons' heat and a film's interfaces are left out.", "known_error": "It failed its check, and can read far too low. For 17 films of silicon nitride, silicon and carbon at room temperature, it gave a median 0.7 of the measured value, and 0.4 to 1.0 for eight in ten. It told them apart no better than one constant does. Hydrogenated silicon came out at a third of the measured value, and a bulk diamond-like carbon at under a tenth. Three carbon films read 0.8 to 1.5 at room temperature, and 0.4 to 0.9 at 100 K.", "cautions": ["Some of these results are doubtful; see the notes after them."], "at_300_k_w_per_m_k": 2.17, "along_x_y_and_z_at_300_k_w_per_m_k": [2.08, 2.3, 2.12], "by_temperature_w_per_m_k": {"100 K": 0.434, "150 K": 0.87, "200 K": 1.34, "250 K": 1.78, "300 K": 2.17, "400 K": 2.76, "500 K": 3.15, "600 K": 3.41}, "notes_on_the_results": {"cautions": ["In this cell, halving or doubling the Gaussian changes the value at 300 K by 15%.", "In this cell, halving or doubling the Gaussian changes the value at 100 K by 46%."]}}, "notes_on_the_results": {"remarks": ["1 of the 6 melts ended with crystallites or stacked layers, and is left out."]}, "run_times": ["r²SCAN+rVV10 relaxation, perturbation theory and Allen–Feldman sums in our DFT code (100 atoms): 306 s on 16 vCPUs (AMD EPYC)."]}